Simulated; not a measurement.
{"formula": "Ga4SbAs3", "space_group": "P-43m", "property": "infrared spectrum", "method": {"name": "r²SCAN+rVV10, from the harmonic vibrations at Γ and the Born charges, with the response to a field in r²SCAN", "program": "dft", "known_error": "In our tests of r²SCAN on 200 measured infrared and Raman lines of 41 crystals, half of the frequencies were within 1.6% and nine in ten within 7%, soft ones worst, but no intensity was compared with a measurement."}, "notes": ["By symmetry, the optical modes are A1 + E, seen in Raman spectra alone; 4T2, seen in both Raman and infrared spectra; and 2T1, seen in neither.", "The lines are at their harmonic, transverse frequencies. Stability away from Γ wasn't calculated. Intensities are areas, averaged over directions and for a mole of the formula as it's written. A relative one has the largest as 100, and is null where symmetry forbids the line. Only the main shares of the kinetic energy are given. A line with no motion named may still stretch bonds.", "The remaining notes are on the crystal's structure and ground state.", "The ground state's two gaps alone don't show whether spin–orbit coupling has inverted the bands.", "With spin–orbit coupling a gap in r²SCAN+rVV10 is usually too narrow, unless the bands are inverted, so it needn't be nearer the real one than the gap without."], "caution": "Some of these results are doubtful; see the notes after them.", "structure": {"cell": {"a": 5.764}, "sites": [["Ga", "4e", 0.2584, 0.2584, 0.2584], ["Sb", "1a", 0, 0, 0], ["As", "3c", 0, 0.5, 0.5]], "relaxed_in": "r²SCAN+rVV10", "starting_structure": "an ordered model of a disordered alloy, made by putting other elements into a structure from the Materials Project or the Crystallography Open Database and relaxing it with the learned potential PET-OMat"}, "values": {"infrared_active_lines": 4, "strongest_line_cm-1": 256, "its_intensity_km_per_mol": 1314, "total_intensity_km_per_mol": 1338, "highest_polar_longitudinal_frequency_cm-1": 273, "lines": [{"frequency_cm-1": 71, "symmetry": "T2", "relative_intensity": 0, "raman_active": true, "kinetic_energy": "Ga 49%, Sb 31%, As 20%"}, {"frequency_cm-1": 74, "symmetry": "T1", "relative_intensity": null, "raman_active": false, "kinetic_energy": "Ga 58%, As 42%"}, {"frequency_cm-1": 206, "symmetry": "T2", "relative_intensity": 1, "raman_active": true, "kinetic_energy": "As 68%, Sb 27%"}, {"frequency_cm-1": 224, "symmetry": "E", "relative_intensity": null, "raman_active": true, "kinetic_energy": "Ga 100%", "motion": "stretches Ga–As"}, {"frequency_cm-1": 238, "symmetry": "T2", "relative_intensity": 0, "raman_active": true, "kinetic_energy": "Ga 49%, As 34%, Sb 17%", "motion": "stretches Ga–As and Ga–Sb"}, {"frequency_cm-1": 240, "symmetry": "A1", "relative_intensity": null, "raman_active": true, "kinetic_energy": "Ga 100%", "motion": "stretches Ga–Sb"}, {"frequency_cm-1": 241, "symmetry": "T1", "relative_intensity": null, "raman_active": false, "kinetic_energy": "As 58%, Ga 42%", "motion": "stretches Ga–As"}, {"frequency_cm-1": 256, "symmetry": "T2", "relative_intensity": 100, "raman_active": true, "kinetic_energy": "Ga 53%, As 42%", "motion": "stretches Ga–As"}]}, "ground_state": {"method": "r²SCAN+rVV10", "program": "dft", "energy_above_hull_meV_per_atom": 29, "magnetic_order": "none"}, "notes_on_the_results": {"notes": ["The Born charges, as means over directions and each element's atoms, are 2.05 for Ga, −1.67 for Sb and −2.18 for As. A flat surface's strongest phonon polariton, at which the permittivity is −1, lies at 272 cm⁻¹.", "Spin–orbit coupling may invert the bands, and these values, which leave it out, could then be far off.", "The remaining notes are on the crystal's structure and ground state.", "In r²SCAN+rVV10, a gap as narrow as this crystal's is often half the real one, or less."]}, "run_times": {"this_property": ["r²SCAN+rVV10 finite-difference Γ-point phonons with their ground state (8 atoms, 256 k-points): 35 s on 16 vCPUs (AMD EPYC).", "r²SCAN DFPT permittivity and Born charges with their ground state (8 atoms, 256 k-points, 256-point k-mesh for the density and further k-points of its own for the field's response): 22 s on 16 vCPUs (AMD EPYC).", "Together these used 15 vCPU-minutes."]}}